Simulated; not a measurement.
{"formula": "ErCoGa", "space_group": "Pnma", "property": "electric field gradients and quadrupole couplings", "method": {"name": "r²SCAN", "program": "our DFT code", "known_error": "In our tests on 74 crystals, none a known magnet or with a U, 83 quadrupole couplings lay typically 10% from the measured ones, but small ones can be far off, and in four salts with nearly degenerate d orbitals Fe's Mössbauer splittings were mostly 1.6 to 3 times too large."}, "notes": ["The gradients are for atoms at rest. Vzz is the tensor's principal value of largest size. A coupling is the size of eQVzz/h, for the isotope's tabulated quadrupole moment Q (Stone, IAEA, INDC(NDS)-0833, 2021).", "The gradients are those of the magnetic state, whose order, uneven filling of the orbitals or slight distortion can give a site a gradient or an asymmetry that the structure's symmetry forbids. Where it makes a site's atoms differ, the largest is given. An NQR line leaves out the hyperfine field of that order, which would split it.", "In our tests on five metals of lanthanides with 4f in the core, each relaxed in both codes, our DFT code's and VASP's gradients at atoms other than the lanthanide and Pt differed by up to a quarter, and small ones and their asymmetries by more.", "Any hyperfine field from the 4f moments of Er is left out.", "The remaining notes are on the crystal's structure and ground state.", "Er is calculated as trivalent, with its 4f electrons held in the core, so their moment and levels are left out. Its PAW file is pslibrary's, regenerated with an added f projector that was set by agreement with VASP.", "r²SCAN puts the magnetic metals Cr, Fe and Co too low in energy beside many of their compounds, so one that has been made can seem unstable, most of all where that element is among its competing phases.", "r²SCAN can give a metal moments that are too large, or that the real one lacks, and can choose the wrong order."], "caution": "Some of these results are doubtful; see the notes after them.", "structure": {"cell": {"a": 7.095, "b": 4.377, "c": 6.77}, "sites": [["Er", "4c", 0.0209, 0.25, 0.1958], ["Co", "4c", 0.3451, 0.25, 0.9303], ["Ga", "4c", 0.1954, 0.25, 0.6047]], "relaxed_in": "r²SCAN", "starting_structure": "a measured one from the Crystallography Open Database"}, "values": {"sites": {"Er": {"Vzz_1e21_V_per_m2": null}, "Co": {"Vzz_1e21_V_per_m2": 2.65, "asymmetry": 0.41, "isotope": "59Co", "quadrupole_coupling_size_MHz": 26.9, "highest_NQR_line_MHz": 5.67}, "Ga": {"Vzz_1e21_V_per_m2": 5.0, "asymmetry": 0.13, "Vzz_axis": "at 63° to its shortest bond (to Co)", "isotope": "69Ga", "quadrupole_coupling_size_MHz": 20.7, "highest_NQR_line_MHz": 10.4}}}, "ground_state": {"method": "r²SCAN", "program": "our DFT code", "energy_above_hull_meV_per_atom": 14, "magnetic_order_without_4f_moments": "antiferromagnetic"}, "notes_on_the_results": {"notes": ["In 10²¹ V/m², Vzz comes out as +10.4 (asymmetry 0.69) at Er. That isn't given as a value, since the 4f electrons are frozen as a round shell, which leaves out their own gradient.", "Among the atoms of Ga, Vzz lies along 2 different directions.", "By Löwdin's projections, Ga's p orbital along the axis of Vzz holds 0.85 electrons, and the two across it 0.90 each on average. These counts move charge from anions to cations, so they compare only between sites with like neighbours, and to about 0.03 electron. In our tests an imbalance of under 0.2 electron followed the gradient poorly.", "At Co, a coarser mesh of k-points may change the gradient by up to a quarter, or by 0.04 × 10²¹ V/m² where it is small."]}, "run_times": {"this_property": ["Our DFT code, r²SCAN single point with electric field gradients, 2 runs (12 atoms, spin-polarised): 83 s (400 k-points) and 1.9 min (924 k-points) on 16 vCPUs (AMD EPYC).", "Our DFT code, r²SCAN single point (12 atoms, 400 k-points, spin-polarised): 1.7 min on 16 vCPUs (AMD EPYC).", "Together these used 78 vCPU-minutes."]}}